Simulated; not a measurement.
{"what": "Modifying a surface, as before an etch: added S, on bare RuAl(110)", "coverage": "1 S atom in the cell, which is 1.0 per nm², or 1/8 for each (1×1) cell of the unreconstructed face", "series": "The coverage changes, through 1, 4, 8, 12 and 16 in the cell.", "method": "Plane-wave PAW DFT in our DFT code, with a smooth cutoff centred on 570 eV, a Γ-centred 3×3 mesh, a dipole correction, and Gaussian smearing of 0.2 eV, extrapolated to zero. Slabs and gases were relaxed in r²SCAN+rVV10. RPBE and rev-vdW-DF2 are single points on the r²SCAN+rVV10 structures and lattice, and of those only rev-vdW-DF2 has dispersion. The cell keeps the untreated lattice, so a modified layer can be strained. Energies have no zero-point, thermal or spin–orbit terms, and none is a barrier. Each slab's energy had a search for lower electronic states, spin-polarised ones included. Each gas is the lowest of a few shapes, in each functional's own lowest spin, which needn't be the measured ground state.", "starting_surface": "Al₃₂Ru₃₂, over 100.2 Å². The slab was cut from the bulk crystal, with 4 atomic layers. The lowest 2 are held at the bulk's places. In r²SCAN+rVV10 this slab is slightly lower with weak magnetic moments, which may be an artefact of the functional.", "search": "Basin hopping with short anneals, on the learned potentials PET-MAD-XS and PET-MAD-S (1.6), which have no spin, tried 6,190 structures, with the added atoms on the surface, in its bonds and beneath it. The lowest structures with other added elements were also tried here, first on a learned potential. The surface's own atoms could move, but none was added or lost. A structure didn't count if a molecule had come off, if two like added atoms had bonded, if one lay among the held atoms, or if it stood over 6 Å above the starting top. DFT calculated 2 of them and relaxed 2, with PET-MAD-S choosing the optimiser's steps. The lowest in this cell needn't be the real surface's form, nor one that it can reach.", "known_errors": "This kind's check against measurements passed for structures, and missed for energies and levels. In r²SCAN+rVV10, 25 bond lengths of adatoms on metals, Si and Ge were off by a mean 1.3% (0.03 Å), and the commonest site was right in all 30 layers, though for I on Ni(100) the lowest structure was a rebuilt one, and not the measured overlayer. It overbound H, O, Cl and I on metals by a mean 12% of the bond to the free atom (0.41 eV in 14 cases, against a mark of 8%), and by 28% in the four with a halogen. On those 14, rev-vdW-DF2 erred by 12% and RPBE by 5%. They take the lowest calculated coverage, which can be below the measured one. In r²SCAN+rVV10, eight changes of a work function, ionisation energy or electron affinity were off by a mean 38% (0.51 eV, against a mark of 25%), and 11 of 12 measured signs were right. The largest error was 87% (2.6 eV), for O on diamond, where the search found a rebuilt layer that the real surface needn't have. Against nine measured enthalpies of reactions among main-group gases, the bare electronic energies were off by a mean 2% (0.16 eV) in r²SCAN+rVV10, 8% in RPBE, 5% in rev-vdW-DF2 and 2% in HSE06. Against four of tungsten's fluorides, which also lack spin–orbit coupling, r²SCAN+rVV10 overbound by a mean 7% (0.9 eV). Removal energies haven't been checked against measurements, and aren't etch rates. They can jump by several eV between coverages, with how well the hole heals. Of about 1,600 whose remaining atoms another calculation also reached, a fifth were over 10% lower with the rest in its lowest known form. RPBE's removal energies can be far below the others'. In one test each on Si, TiN and HfO₂, relaxing the slabs in RPBE at its own volume raised them by 1, 5 and 19% (up to 0.65 eV), which closed under a fifth of that difference. A second search, twice as hard and from another seed, ended over 0.05 eV a cell above or below the first in 3 of 78 plain overlayers, and in 33 of 76 rebuilt layers. Those 33 differed by a median 3% of the mean reaction energy (0.04 eV), and four by over 10%. On the same structures and one k-point, VASP differed from our DFT code by a mean 0.7% in both 173 reaction energies (0.01 eV) and 100 removal energies (0.03 eV).", "doubts": ["Some of these results are doubtful; see the notes after them."], "lowest_structure_in_r²SCAN+rVV10": "The added atoms lie on the surface, and break none of its back bonds.", "reaction_energies_eV (negative is downhill)": [{"reaction": "1/2 S₂(g) → S(surface)", "mean_from_the_starting_surface": {"r²SCAN+rVV10": -3.05, "RPBE": -2.4, "rev-vdW-DF2": -2.89}, "methods_on_its_sign": "they agree"}, {"reaction": "S(g) → S(surface)", "mean_from_the_starting_surface": {"r²SCAN+rVV10": -5.47, "RPBE": -4.74, "rev-vdW-DF2": -5.36}, "methods_on_its_sign": "they agree"}, {"reaction": "H₂S(g) → S(surface) + H₂(g)", "mean_from_the_starting_surface": {"r²SCAN+rVV10": -2.23, "RPBE": -1.63, "rev-vdW-DF2": -2.13}, "methods_on_its_sign": "they agree"}], "taking_off_an_atom": {"about": "The energy to take one atom of the surface into the gas, alone or with ligands from within 5 Å. PET-MAD-S ranked up to 12 unlike atoms that have enough within that reach, mostly with only their own and the nearest others, and DFT relaxed what the easiest of those left behind. That had no further search, so each value is an upper bound on its reaction's energy in this cell. A lone atom was taken from a modified site. Bonds and moves are net changes, since a like atom can drop into the hole. Only these products were tried.", "from_this_surface": [{"leaves_as": "Ru(g)", "its_unpaired_electrons_in_r²SCAN+rVV10": 4, "energy_eV": {"r²SCAN+rVV10": 7.72, "RPBE": 6.98, "rev-vdW-DF2": 8.06}, "methods_on_the_sign": "they agree", "bonds_cut": {"Al–Ru": 6, "Ru–S": 1}, "net_bonds_gained_by_the_rest": {"Al–S": 1}, "atoms_tried": 1, "largest_move_of_the_rest_Å": 0.53, "doubts": ["Some of these results are doubtful; see the notes after them."], "notes_on_the_results": {"doubts": ["It's magnetic in r²SCAN+rVV10 (5.8 μB over all atoms) but hardly or not at all in RPBE, so that may be r²SCAN's known excess of magnetism."]}}], "from_the_starting_surface": [{"leaves_as": "Ru(g)", "its_unpaired_electrons_in_r²SCAN+rVV10": 4, "energy_eV": {"r²SCAN+rVV10": 7.37, "RPBE": 6.73, "rev-vdW-DF2": 7.73}, "methods_on_the_sign": "they agree", "bonds_cut": {"Al–Ru": 6}, "atoms_tried": 1, "largest_move_of_the_rest_Å": 0.07, "doubts": ["Some of these results are doubtful; see the notes after them."], "notes_on_the_results": {"doubts": ["It's magnetic in r²SCAN+rVV10 (4.3 μB over all atoms) but hardly or not at all in RPBE, so that may be r²SCAN's known excess of magnetism."]}}]}, "the_modified_layer": {"about": "All in r²SCAN+rVV10, as means over each group. For the surface's own atoms, two numbers are the values before and after the modification. Bonds are judged by distance. A back bond joins two of the starting surface's atoms, other than H and terminal groups, and counts as broken once it's 25% longer or another atom has gone into it. ICOHP (more negative for a stronger covalent bond, and not a bond energy) and the bond order ICOBI come from our DFT code's own, still provisional projection, and compare only between bonds of the same elements. Bader's charges are left out where their basins are in doubt. Löwdin's depend on the projection, and show only trends.", "added_atoms": [{"atoms": "1 S, bonded to 1 Al and 2 Ru", "height_over_those_Å": 1.62, "Bader_charge_e": -0.79, "Löwdin_charge_e": -0.07, "S–Ru": {"length_Å": 2.261, "ICOHP_eV": -3.52, "ICOBI": 0.6}, "S–Al": {"length_Å": 2.401, "ICOHP_eV": -4.27, "ICOBI": 0.58}}], "lowest_and_highest_added_atom_over_the_starting_top_Å": [1.67, 1.67], "mean_distance_to_the_nearest_like_added_atom_Å": {"S": 10.31}, "the_surface's_atoms": [{"atoms": "1 Al, bonded to 1 S of the added atoms", "rise_Å": 0.01, "Bader_charge_e": [1.72, 1.99], "change_of_Löwdin_charge_e": 0.11, "back_bonds_an_atom": {"before": 6.0, "kept": 6.0}, "kept_back_bonds": {"to": "Ru", "length_Å": [2.574, 2.595], "ICOHP_eV": [-1.89, -1.67], "ICOBI": [0.346, 0.285]}}, {"atoms": "2 Ru, bonded to 1 S of the added atoms", "rise_Å": 0.08, "Bader_charge_e": [-1.83, -1.4], "change_of_Löwdin_charge_e": 0.05, "size_of_the_Hirshfeld_moment_μB": [0.3, 0.02], "back_bonds_an_atom": {"before": 6.0, "kept": 6.0}, "kept_back_bonds": {"to": "Al", "length_Å": [2.577, 2.625], "ICOHP_eV": [-1.94, -1.72], "ICOBI": [0.367, 0.306]}}], "broken_back_bonds_in_the_cell": 0, "the_cell's_net_and_summed_absolute_moments_μB": {"before": [0.01, 6.2], "after": [1.48, 4.3], "note": "2.9 of that last sum lies on the held atoms at the slab's back, and not in the modified layer."}}, "levels_eV": {"work_function_before_and_after": {"r²SCAN+rVV10": [4.83, 4.94], "RPBE": [4.58, 4.71], "rev-vdW-DF2": [4.93, 5.04]}, "its_change": {"r²SCAN+rVV10": 0.11, "RPBE": 0.12, "rev-vdW-DF2": 0.11}}, "other_structures": {"others_that_r²SCAN+rVV10_relaxed_to_within_0.01_to_0.2_eV_a_cell": 1, "some_with_other_sites_or_bonds (which needn't be the next lowest)": [{"r²SCAN+rVV10_energy_above_this_one_eV_a_cell": 0.12, "added_atoms": "1 S bonded to 2 Al and 2 Ru. Broken bonds of the surface's own: 0."}]}, "structure": {"about": "Relaxed in r²SCAN+rVV10, in Cartesian Å, and without its 32 deepest atoms.", "cell": [[11.907, 0.0, 0.0], [-5.954, 8.42, 0.0], [0.0, 0.0, 26.0]], "added": ["S 1.49 4.68 9.96"], "others": ["Ru 3.02 4.20 8.37", "Ru -0.04 4.20 8.37", "Al 1.49 6.41 8.30", "Al 7.44 2.16 8.29", "Al -1.47 2.10 8.29", "Al 4.45 2.09 8.29", "Al 7.44 6.28 8.29", "Ru 5.95 0.04 8.29", "Ru 8.93 0.04 8.29", "Ru -2.93 4.21 8.29", "Ru 5.91 4.21 8.29", "Ru -2.99 8.42 8.28", "Ru -5.94 8.42 8.28", "Al -1.51 6.35 8.27", "Al 4.49 6.35 8.27", "Al 1.49 2.08 8.26", "Al 1.49 4.21 6.23", "Ru 0.00 6.30 6.22", "Ru 2.98 6.30 6.22", "Al 7.44 4.21 6.20", "Ru 2.98 2.12 6.20", "Ru 0.00 2.12 6.20", "Ru 5.96 2.10 6.19", "Ru 8.93 2.10 6.19", "Al 1.49 8.42 6.19", "Al 4.47 8.42 6.19", "Al -1.49 8.42 6.19", "Ru -2.98 6.32 6.18", "Ru 5.96 6.32 6.18", "Al -4.47 8.42 6.18", "Al -1.51 4.21 6.16", "Al 4.49 4.21 6.16"]}, "notes_on_the_results": {"doubts": ["It's magnetic in r²SCAN+rVV10 (4.3 μB over all atoms) but hardly or not at all in RPBE, so that may be r²SCAN's known excess of magnetism.", "Of the starting surface: It's magnetic in r²SCAN+rVV10 (6.2 μB over all atoms) but hardly or not at all in RPBE, so that may be r²SCAN's known excess of magnetism."]}, "run_times": ["r²SCAN+rVV10 relaxation of the starting surface in our DFT code, with other functionals' single points (64 atoms): 1,956 s on 16 vCPUs (AMD EPYC).", "r²SCAN+rVV10 relaxations of a gas in our DFT code, with other functionals' single points, 5 runs (1 to 3 atoms): 29 to 671 s each on 8 vCPUs (AMD EPYC).", "relaxations with the treatment undone, on the learned potential PET-MAD-S (1.6): 37 s on 32 vCPUs (AMD EPYC).", "r²SCAN+rVV10 relaxations of the surfaces that products leave behind, in our DFT code, with other functionals' single points, 2 runs (63 to 64 atoms): 566 to 1,241 s each on 32 vCPUs (AMD EPYC, Intel Xeon).", "basin hopping on the learned potentials PET-MAD-XS and PET-MAD-S (1.6), 2 runs (65 atoms): 388 to 653 s each on 16 vCPUs (AMD EPYC).", "r²SCAN+rVV10 relaxations of a coverage's candidates in our DFT code, with other functionals' single points (65 atoms): 3,209 s on 32 vCPUs (Intel Xeon).", "relaxations with a learned potential, and not DFT (65 atoms): 1 s on one shared H100."]}